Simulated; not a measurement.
{"formula": "Sr10TiRu4O20", "space_group": "I4/mmm", "property": "orbital make-up of the electronic states", "method": {"name": "r²SCAN, with Löwdin's projections of the states", "program": "our DFT code", "known_error": "In our tests on 61 crystals, our DFT code and VASP agreed within 0.05 eV on a centre and 1 point on a share nine times in ten, but another choice of orbitals often changes a share by 10 to 60% of itself, and typically moves a centre by 0.1 eV, or by 0.3 for an early metal's d and 0.7 for a metal's p."}, "notes": ["Our DFT code projects the states on free atoms' orbitals, made orthogonal by Löwdin's method, and our own script averages over energy, so counts and shares are approximate.", "A shell's centre is the mean energy of the middle 80% of its filled states, over all its element's atoms, and its marks are the means around their 10% and 90% points. Its count includes its share of the bonds, so a formally empty shell has one too.", "What a shell has below the lowest energy that is counted, as in the 2s bands of N, O and F, is left out, so its count can be short.", "Energies are from the Fermi level, and states are counted down to −12 eV. A shell may have gaps between its marks, so its centre is a mean and needn't be a level. Weight in a distant band can pull a mark far out, and the centre too.", "Densities of states are of both spins, and are converged to about 5%, except beside narrow peaks and in dips. Those at the Fermi level are averaged over about 0.1 eV, so beside a steep edge they take in its tail.", "The rest of the states lies in shells that aren't named, such as most elements' outer s, or in no orbital, as between the atoms. Most metals' empty p shells aren't projected on, so their neighbours' counts and shares take in part of that weight.", "The empty d shell of Sr is projected on for the shares, and not for the counts.", "The d shell of Sr is wide enough to take in part of the neighbours' states, so its weight at the Fermi level can be too high.", "The remaining notes are on the crystal's structure and ground state.", "Without a U, r²SCAN can turn an insulating oxide or halide with moments into a metal.", "r²SCAN can give a metal moments that are too large, or that the real one lacks, and can choose the wrong order."], "caution": "The crystal's structure or ground state is in some doubt; see the notes after the results.", "structure": {"cell": {"a": 3.89, "c": 63.335}, "sites": [["Sr", "4e", 0, 0, 0.0704], ["Sr", "4e", 0, 0, 0.129], ["Sr", "4e", 0, 0, 0.2708], ["Sr", "4e", 0, 0, 0.3294], ["Sr", "4e", 0, 0, 0.4712], ["Ti", "2a", 0, 0, 0], ["Ru", "4e", 0, 0, 0.1999], ["Ru", "4e", 0, 0, 0.4002], ["O", "4c", 0, 0.5, 0], ["O", "4e", 0, 0, 0.0314], ["O", "4e", 0, 0, 0.1675], ["O", "4e", 0, 0, 0.2323], ["O", "4e", 0, 0, 0.3678], ["O", "4e", 0, 0, 0.4327], ["O", "8g", 0, 0.5, 0.0997], ["O", "8g", 0, 0.5, 0.1999]], "relaxed_in": "r²SCAN", "starting_structure": "a calculated one from the Materials Project"}, "values": {"filled_shells": {"Ti 3d": {"electrons_per_atom": 2.0, "centre_eV": -4.73, "lower_mark_eV": -5.9, "upper_mark_eV": -3.3}, "Ru 4d": {"electrons_per_atom": 5.9, "centre_eV": -4.04, "lower_mark_eV": -7.3, "upper_mark_eV": -0.4}, "O 2p": {"electrons_per_atom": 5.1, "centre_eV": -3.77, "lower_mark_eV": -6.4, "upper_mark_eV": -1.9}}, "states_at_the_fermi_level_per_eV_per_atom": 0.18, "mean_states_per_eV_per_atom_in_ranges_from_the_fermi_level": {"−1.5 to 0 eV": 0.28, "−0.3 to 0 eV": 0.25, "0 to 0.3 eV": 0.15, "0 to 1.5 eV": 0.19}, "shares_at_the_fermi_level_percent": {"Ru 4d": 65, "O 2p": 29, "Sr 4d": 4, "the rest": 2}, "states_at_the_fermi_level_per_eV_per_atom_of_its_element": {"Sr 4d": 0.024, "Ti 3d": 0.001, "Ru 4d": 1.0, "O 2p": 0.089}}, "ground_state": {"method": "r²SCAN", "program": "our DFT code", "energy_above_hull_meV_per_atom": 5, "magnetic_order": "antiferromagnetic", "kind_of_order_is_decided_in_this_method": false}, "notes_on_the_results": {"notes": ["Within 1.5 eV of the Fermi level the density of states, per eV and atom and averaged over about 0.1 eV, is highest (0.39) at −1.30 eV. It stays above half of that from −1.48 to −0.03 eV. Within 1.5 eV of the Fermi level it is lowest (0.10) at the upper end of that range.", "The remaining notes are on the crystal's structure and ground state.", "The magnetic order is undecided, since the lowest states are too close to rank with confidence.", "The Ru ions lie on a symmetry axis and, by a rough count from the net moment, may have their d level partly filled, and no run started from a Jahn–Teller distortion that alternates from ion to ion. So r²SCAN could have missed a gap that needs such a distortion, or an order of the orbitals or charges.", "The ground state leaves out spin–orbit coupling, which is strong on Ru, and can change or remove the moments, and with them the order and any gap."]}, "run_times": {"this_property": ["Our DFT code, r²SCAN single point with density of states, 2 runs (70 atoms, 243 k-points, 867-point k-mesh for the density of states, spin-polarised): 18 to 20 min each on 16 vCPUs (Intel Xeon).", "Of these, the runs added for the analysis of the shells (methods run: r²SCAN) used 5.4 vCPU-hours.", "Of these, the runs added for the analysis of the Fermi level (methods run: r²SCAN) used 4.8 vCPU-hours.", "A calculation may also rest on runs that weren't added for it."]}}